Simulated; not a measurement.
{"formula": "Rh5Te8", "space_group": "P-3m1", "property": "orbital make-up of the electronic states", "method": {"name": "r²SCAN, with Löwdin's projections of the states", "program": "our DFT code", "known_error": "In our tests on 61 crystals, our DFT code and VASP agreed within 0.05 eV on a centre and 1 point on a share nine times in ten, but another choice of orbitals often changes a share by 10 to 60% of itself, and typically moves a centre by 0.1 eV, or by 0.3 for an early metal's d and 0.7 for a metal's p."}, "notes": ["Our DFT code projects the states on free atoms' orbitals, made orthogonal by Löwdin's method, and our own script averages over energy, so counts and shares are approximate.", "A shell's centre is the mean energy of the middle 80% of its filled states, over all its element's atoms, and its marks are the means around their 10% and 90% points. Its count includes its share of the bonds, so a formally empty shell has one too.", "Energies are from the Fermi level, and states are counted down to −12 eV, or −17 for Te 5s and Te 5p. A shell may have gaps between its marks, so its centre is a mean and needn't be a level. Weight in a distant band can pull a mark far out, and the centre too.", "Densities of states are of both spins, and are converged to about 5%, except beside narrow peaks and in dips. Those at the Fermi level are averaged over about 0.1 eV, so beside a steep edge they take in its tail.", "The rest of the states lies in shells that aren't named, such as most elements' outer s, or in no orbital, as between the atoms. Most metals' empty p shells aren't projected on, so their neighbours' counts and shares take in part of that weight.", "These states are calculated without spin–orbit coupling, which would split Te 5p."], "structure": {"cell": {"a": 7.951, "c": 5.6}, "sites": [["Rh", "1a", 0, 0, 0], ["Rh", "1b", 0, 0, 0.5], ["Rh", "3e", 0.5, 0, 0], ["Te", "2d", "1/3", "2/3", 0.2441], ["Te", "6i", 0.169, 0.831, 0.7569]], "relaxed_in": "r²SCAN", "starting_structure": "a calculated one, made by putting other elements into a structure from the Materials Project or the Crystallography Open Database and relaxing it with the learned potential PET-OMat"}, "values": {"filled_shells": {"Rh 4d": {"electrons_per_atom": 8.4, "centre_eV": -2.76, "lower_mark_eV": -5.0, "upper_mark_eV": -1.1}, "Te 5s": {"electrons_per_atom": 1.8, "centre_eV": -11.78, "lower_mark_eV": -12.8, "upper_mark_eV": -7.7}, "Te 5p": {"electrons_per_atom": 4.0, "centre_eV": -3.57, "lower_mark_eV": -5.7, "upper_mark_eV": -0.8}}, "states_at_the_fermi_level_per_eV_per_atom": 0.7, "mean_states_per_eV_per_atom_in_ranges_from_the_fermi_level": {"−1.5 to 0 eV": 0.76, "−0.3 to 0 eV": 0.61, "0 to 0.3 eV": 0.54, "0 to 1.5 eV": 0.45}, "shares_at_the_fermi_level_percent": {"Te 5p": 48, "Rh 4d": 46, "Te 5s": 3, "the rest": 3}, "states_at_the_fermi_level_per_eV_per_atom_of_its_element": {"Rh 4d": 0.84, "Te 5s": 0.037, "Te 5p": 0.55}}, "ground_state": {"method": "r²SCAN", "program": "our DFT code", "energy_above_hull_meV_per_atom": 22, "magnetic_order": "none"}, "notes_on_the_results": {"notes": ["Within 1.5 eV of the Fermi level the density of states, per eV and atom and averaged over about 0.1 eV, is highest (1.31) at −1.40 eV. Within 1.5 eV of the Fermi level it is lowest (0.23) at +0.60 eV."]}, "run_times": {"this_property": ["Our DFT code, r²SCAN single point with density of states (13 atoms, 175 k-points, 1,200-point k-mesh for the density of states): 25 s on 16 vCPUs (AMD EPYC)."]}}